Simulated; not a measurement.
{"formula": "GaS", "space_group": "R3m", "property": "large polarons", "method": {"name": "r²SCAN+rVV10, by Fröhlich's model and Feynman's solution of it, from the band masses, the Born charges and the vibrations at Γ, with the response to a field in r²SCAN", "program": "dft", "known_error": "In our tests on six simple semiconductors and halides, the electrons' coupling lay within 20% of the value that follows from measurements in five (listed by Devreese, arXiv:cond-mat/0004497) and was half of it in CuCl (whose measured phonon we took from memory), and holes, edges of d or f bands and compounds of Pb, Bi or Po weren't tested."}, "notes": ["Masses are in electron masses, at the polar phonons' energy from each band edge, and α is the Fröhlich coupling. The model leaves out short-range forces, which can trap a carrier whatever its α.", "Here k is in the reciprocal vectors of the cell that is given.", "The remaining notes are on the crystal's structure and ground state.", "The gap in r²SCAN+rVV10 is typically 20 to 30% too narrow, by our tests."], "structure": {"cell": {"a": 3.58, "c": 23.282}, "sites": [["Ga", "3a", 0, 0, 0], ["Ga", "3a", 0, 0, 0.1047], ["S", "3a", 0, 0, 0.2874], ["S", "3a", 0, 0, 0.484]], "relaxed_in": "r²SCAN+rVV10", "starting_structure": "a calculated one from the Alexandria database"}, "values": {"electron_frohlich_coupling": 0.574, "electron_polaron_binding_meV": 25, "electron_polaron_mass_m_e": 0.52, "hole_frohlich_coupling": 0.746, "hole_polaron_binding_meV": 33, "hole_polaron_mass_m_e": 0.63, "mean_longitudinal_polar_phonon_meV": 43}, "ground_state": {"method": "r²SCAN+rVV10", "program": "dft", "energy_above_hull_meV_per_atom": 0, "magnetic_order": "none"}, "notes_on_the_results": {"notes": ["ε∞ is 5.90 and ε₀ is 8.10, and 1/ε∞ − 1/ε₀, as a mean over directions, is 0.0437. The longitudinal polar modes that screen most lie at about 43 meV.", "Electrons, at the zone-boundary point k = (0.5, 0, 0.5): the conductivity mass is 0.46, and α uses ⟨√m⟩² = 0.55. Summed over the polar modes, α is 0.57, and with a mean phonon of 43 meV the length √(ħ/2mω) is 12.6 Å. The polaron is bound by 25.1 meV, and its mass is 0.52. With the band's anisotropy, the coupling is taken to add to the polaron's mass as α = 0.71 would in a round band. By direction and band, the masses run from about 0.25 to 2.4 or more, so one mass stands for them only roughly. Another valley at the zone-boundary point k = (0, 0.5, 1), 0.12 eV further from the gap, is left out.", "Holes, at the zone-boundary point k = (0, 0, 1.5): the conductivity mass is 0.51, and α uses ⟨√m⟩² = 0.83. Summed over the polar modes, α is 0.75, and with a mean phonon of 44 meV the length √(ħ/2mω) is 10.2 Å. The polaron is bound by 33.0 meV, and its mass is 0.63. With the band's anisotropy, the coupling is taken to add to the polaron's mass as α = 1.17 would in a round band. By direction and band, the masses run from about 0.18 to 2.8 or more, so one mass stands for them only roughly."]}, "run_times": {"this_property": ["r²SCAN+rVV10 finite-difference Γ-point phonons with their ground state (4 atoms, 242 k-points): 13 s on 16 vCPUs (AMD EPYC).", "r²SCAN DFPT permittivity and Born charges with their ground state (4 atoms, 242 k-points, 512-point k-mesh for the density and further k-points of its own for the field's response): 40 s on 4 vCPUs (AMD EPYC).", "r²SCAN+rVV10 single point with band energies, 5 runs (4 atoms, 100 k-points): from 7 s (bands at 17 k-points) to 9 s (bands at 25 k-points) on 4 vCPUs (AMD EPYC), summing to 40 s.", "Together these used 8.8 vCPU-minutes."]}}